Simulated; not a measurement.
{"formula": "Er2CdS4", "space_group": "Fd-3m", "property": "the gap and the moments in HISS, a hybrid with two range separations", "method": {"name": "a middle-range hybrid, starting from the crystal as relaxed in r²SCAN", "program": "dft", "run_in": "HISS", "in_general": "HISS has exact exchange only at middle range (Lucero et al., 2012). Spin–orbit coupling and zero-point motion are left out. Allowing for those, in our tests it usually beat HSE06 in main-group semiconductors above 1.5 eV (tetrahedral ones mostly within 0.3), copper and silver halides, and wide-gap ionic crystals, though there it stays too narrow. Narrower gaps were too wide, and transition-metal oxides' by up to 3 eV. The DFT code gives the levels and the moments, and our own scripts find the band edges among them.", "caveats": ["The 4f electrons of Er are held in the core, so these bands lack their levels, some of which may really lie inside a gap.", "The authors of HISS fitted its three parameters partly to the band gaps of a small set of solids, and this crystal may have been among them.", "Our PAW files hold the 4f electrons of Er in the core, as those of a trivalent ion, so its 4f moments and levels are left out unless a method treats that shell by name."]}, "notes": ["The DFT code calculated the crystal as relaxed in r²SCAN, with no atom moved, in HISS, which has exact exchange only at middle range, on PBE: at most 36%, where two electrons are 0.8 Å apart, and none where they meet or are far apart.", "The 4f electrons of Er are held in the core, so these bands lack their levels, some of which may really lie inside a gap."], "values": {"band_gap_by_HISS_in_eV": 2.6, "excess_of_the_least_direct_gap_over_the_band_gap_by_HISS_in_eV": 0}, "structure": {"origin_choice": 2, "cell": {"a": 11.155}, "sites": [["Er", "16c", 0, 0, 0], ["Cd", "8b", 0.375, 0.375, 0.375], ["S", "32e", 0.2425, 0.2425, 0.2425]], "relaxed_in": "r²SCAN", "starting_structure": "a measured one from the Crystallography Open Database"}, "notes_on_the_results": {"notes": ["Band gap (HISS): 2.60 eV, direct, at Γ. r²SCAN's own gap is 1.58 eV, and direct."]}, "run_times": {"this_calculation": ["HISS single point with band energies (14 atoms, 3×3×3 k-mesh, bands at 1 k-point): 93 s on 16 vCPUs (Intel Xeon)."]}}